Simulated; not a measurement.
{"formula": "Nb2Ni2Sn", "space_group": "Cmmm", "property": "electric field gradients and quadrupole couplings", "method": {"name": "r²SCAN", "program": "our DFT code", "known_error": "In our tests on 74 crystals, 83 quadrupole couplings of various elements lay typically 10% from the measured ones, and within 25% four times in five, though small ones can be far off."}, "notes": ["The gradients are for atoms at rest. Vzz is the tensor's principal value of largest size. A coupling is the size of eQVzz/h, for the isotope's tabulated quadrupole moment Q (Stone, IAEA, INDC(NDS)-0833, 2021).", "Spin–orbit coupling is left out, which can move the gradients at and beside Sn. In our tests it moved some heavy elements' by next to nothing, and Bi's in Bi₂Se₃ by over half.", "The gradient at Ni is less sure than the known error says. In our repeats of gradients over 0.3 × 10²¹ V/m² that passed our other checks, our DFT code's and VASP's sizes differed by over a quarter at 17 of 48 sites of Ni and 12 of 44 of Ir, against 4% of all others."], "caution": "Some of these results are doubtful; see the notes after them.", "values": {"sites": {"Nb": {"Vzz_1e21_V_per_m2": -5.42, "asymmetry": 0.04, "Vzz_axis": "along c (towards a neighbouring Nb)", "isotope": "93Nb", "quadrupole_coupling_size_MHz": 42.0, "highest_NQR_line_MHz": 6.99}, "Ni": {"Vzz_1e21_V_per_m2": -3.38, "asymmetry": 0.86, "isotope": "61Ni", "quadrupole_coupling_size_MHz": 13.3, "highest_NQR_line_MHz": 7.4}, "Sn": {"Vzz_1e21_V_per_m2": 14.1, "asymmetry": 0.42}}}, "structure": {"cell": {"a": 4.173, "b": 12.773, "c": 2.903}, "sites": [["Nb", "4i", 0, 0.131, 0], ["Ni", "4j", 0, 0.2996, 0.5], ["Sn", "2c", 0.5, 0, 0.5]], "relaxed_in": "r²SCAN", "starting_structure": "a calculated one from the Alexandria database"}, "ground_state": {"method": "r²SCAN", "program": "our DFT code", "energy_above_hull_meV_per_atom": 79, "magnetic_order": "none"}, "notes_on_the_results": {"notes": ["By Löwdin's projections, Nb's d orbitals hold 4.45 electrons, and dxy + dx²−y² − (dxz + dyz)/2 − dz² is −0.12, with z along the axis of Vzz. These counts move charge from anions to cations, so they compare only between sites with like neighbours, and to about 0.03 electron. A positive imbalance makes Vzz more positive, but uneven p orbitals, which aren't counted, often outweigh it.", "At Ni and Sn, a coarser mesh of k-points may change the gradient by up to a quarter, or by 0.04 × 10²¹ V/m² where it is small.", "Where the asymmetry is near 1, Vzz's sign and axis say little.", "The remaining notes are on the crystal's structure and ground state.", "Another structure of this formula, one built by analogy with a form of Zr₂Ni₂Sn, in space group P4_2/mnm, lies 62 meV per atom below the crystal."]}, "run_times": {"this_property": ["Our DFT code, r²SCAN single point with electric field gradients (5 atoms, 5,120 k-points): 21 s on 16 vCPUs (Intel Xeon).", "Our DFT code, r²SCAN single point with electric field gradients (5 atoms, 2,250 k-points): 44 s on 4 vCPUs (Intel Xeon).", "Our DFT code, r²SCAN single point (5 atoms, 1,188 k-points): 23 s on 4 vCPUs (Intel Xeon).", "Together these used 10 vCPU-minutes."]}}